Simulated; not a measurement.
{"defect": "interstitial O", "place": "0.6 Å into the Si from interface 2, Si(001) under Si₂N₂O", "stack": "Si₂N₂O on Si(001)", "series": ["interstitial O in a stack of Si₂N₂O on Si(001), by its depth at interface 2, Si(001) under Si₂N₂O"], "model": "The clean cell has 244 atoms and is 11.5 × 11.5 Å in the plane. It repeats 18 Å of Si and 10 Å of amorphous Si₂N₂O, with no vacuum. In the plane the Si has r²SCAN's lattice constant (a = 5.444 Å). The film is one small, fully bonded network of about 2.9 g/cm³, which stands in for the glass. The channel's atoms with one, two and three bonds to O or N number 2, 6 and 1 at interface 1, and 2, 6 and 1 at interface 2. The cell is one of 48 networks that were annealed by switching bonds under a model of springs, with eight H atoms on chosen sorts of site. The learned potential PET-MAD relaxed the lowest, and r²SCAN chose among eight for a low energy, a clean gap, a small field in the channel and a usual density. The first choice broke bonds as it aged, and this is a later one. The cell was aged until 47 anneals and pushes with PET-MAD proposed nothing that r²SCAN put 0.01 eV lower. r²SCAN then relaxed its atoms and its period. A real interface has many local structures, and this is only one.", "method": "Plane-wave PAW DFT in our DFT code, with waves that fade out about a cutoff of 510 eV and end at 561, the one k-point (¼, ¼, ¼) and 0.01 eV of Gaussian smearing. The meta-GGA r²SCAN and the screened hybrid HSE06 each relaxed all the atoms, at a fixed lattice. The learned potential PET-MAD, which knows no charge, relaxed 82 starts near this site and proposed 21 forms. Rough neutral single points, and then the relaxed states' orbitals, suggested which charges could be stable with the Fermi level between about -1.6 and 2.7 eV on HSE06's scale below. No charge past ±4 was tried, nor past ±2 in a cell that differs from the clean one only by an O atom or an added H. r²SCAN relaxed the likeliest forms, and some that were built by rule, with the charge +1, 0, −1 or −2. In each charge that it held, it also relaxed any new form among the lowest two that another learned potential found from those forms and 32 or more distortions. That search had two rounds, whose starts and forms are counted together, repeats included. The second had more and other distortions, and handed up to twice as many forms to r²SCAN. HSE06 relaxed the lowest of them and further starts, with the charge +1, 0, −1 or −2. Each charge's lowest state was then solved again, in every functional, with a free spin and a search for lower electronic states. A charge counts only if it stays at the defect. Its periodic images are removed by this study's own solution of Komsa and Pasquarello's model, with a Gaussian charge and a fitted dipole between layers of calculated permittivity, lined up at the far atoms. As a check, HSE06 relaxed each state again in a cell of twice the area, without that search. A layer's band edges are calculated apart, in the same functional on a k-mesh, and lined up by the potential at its inner atoms. They are the bulk material's, and lack a thin layer's confinement, though a monolayer's are those of the lone sheet. A crystal's have r²SCAN's shift from spin–orbit coupling, which nothing else has, and a glass's lie in the tails of its bands. No energy has vibrations or temperature.", "known_errors": "Against 10 measured levels of dangling bonds at Si and SiC under SiO₂, HSE06 was 0.58 eV off on average (28% of the gap). That failed our check, as it did no better between like cases than predicting no change. On Si its +1/0 levels were on average 0.31 eV too low (28%), and its 0/−1 levels 0.13 eV too high (12%). On SiC those of a C adatom over a second-layer C, which may not be the measured centre, were 2.01 eV too high (62%). Against 46 measured levels of main-group defects in bulk crystals, placed in the middle of such stacks' channels, HSE06 gave a value for 43, and was 0.13 eV off on average (7% of the gap). That missed our marks, but beat predicting no change between like cases. Against 24 measured levels of transition metals placed likewise, HSE06 was 0.18 eV off on average (13% of the gap). That passed our check. Against 9 measured levels in insulators, which are less surely assigned, HSE06 gave a value for 7, and was 0.54 eV off on average (8% of the insulator's calculated gap), mostly too low. That missed our marks, but beat predicting no change between like cases. Against 36 measured valence offsets at insulators, HSE06 was 0.73 eV off on average (36% of their size), mostly too low. That missed our marks, but beat predicting no change between like cases. HSE06's isotropic hyperfine couplings were a median of 22% from 9 measured ones. That missed our marks, but beat predicting no change between like cases. A 4×4 k-mesh moved r²SCAN's formation energies of seven defects by up to 0.03 eV (about 1%) in a stack on Si that is 12 Å wide, and a Si vacancy's by 0.18 eV (about 5%) in one of 11 Å. The search for forms had one round unless the method says two, and it can miss a lower one, above all in a glass. After one round, a harder search put some charge over 0.1 eV lower in r²SCAN in 18 of 70 random defects, by 0.55 eV on average (19% of those formation energies) and up to 1.3. After two, a third round did so in 8 of 50 others, by 0.47 eV on average (23% of those formation energies) and up to 1.0. A state with fewer than two unpaired electrons had our DFT code's light search for lower electronic states, and its standard one lowered none of 180 such states. In 139 defects, VASP's r²SCAN levels on the same structures differed by 0.02 eV on average (0.8% of the first layer's HSE06 gap).", "notes": ["In HSE06's charge −2 the defect's rebonding has left Si15 short of a bond, about 6 Å away and 2.3 Å into the Si from interface 2, Si(001) under Si₂N₂O. A carrier on such an atom counts as staying at the defect, but the place given and the model of the images don't follow it there. ", "In HSE06's charge 0, −1 and −2 the added atom has displaced one of the stack's own, which leaves O244 or O240 as the interstitial. ", "The defect may have further levels in its own layer's wider gap, since a charge whose orbital lies in the bands of Si can't be kept on it here.", "In charge −1 it lies 1.0 Å into the amorphous Si₂N₂O from interface 2, Si(001) under Si₂N₂O.", "In charge −2 it lies 0.9 Å into the amorphous Si₂N₂O from interface 2, Si(001) under Si₂N₂O.", "At a level outside the gap of Si, one of the two charges would in time give its carrier to those bands. It stays at the defect here, since this thin cell's gap is wider or its own atoms hold it."], "conventions": "Edges, levels and orbitals count from each functional's own valence edge of Si, where that layer comes nearest to the defect. A formation energy has the Fermi level there, and exchanges atoms with O₂ molecules. Atoms keep their numbers in the clean stack. The near atoms' places count from the defect's centre, with z across the layers. Each is at its periodic image nearest that, so a bond may cross the cell's edge. An IAO charge is an atom's charge in our DFT code's intrinsic atomic orbitals. A distortion includes any shift of whole layers against each other, which so small a cell can exaggerate.", "band_edges_eV": {"HSE06": {"Si": {"valence": 0.0, "conduction": 1.13}, "amorphous Si₂N₂O": {"valence": -1.72, "conduction": 3.29}}, "HISS": {"Si": {"valence": 0.0, "conduction": 1.41}, "amorphous Si₂N₂O": {"valence": -2.01, "conduction": 3.87}}, "TASK": {"Si": {"valence": 0.0, "conduction": 1.0}, "amorphous Si₂N₂O": {"valence": -1.59, "conduction": 3.7}}, "r²SCAN": {"Si": {"valence": 0.0, "conduction": 0.76}, "amorphous Si₂N₂O": {"valence": -1.36, "conduction": 2.71}}, "G₀W₀ from HSE06, in the bulk crystal, on HSE06's scale, with no like correction to the defect's levels": {"known_error": "G₀W₀'s edges aren't shown to be better than the hybrids'. It has no vertex terms or vibrations, its gap of Si is 1.41 eV, or 26% over the 1.12 measured at room temperature, and a start from r²SCAN made seven crystals' gaps 6 to 15% narrower.", "Si": {"valence": -0.55, "conduction": 0.86}}}, "lowest held charges as the Fermi level rises through the gap of Si": {"HSE06": ["0"], "HISS": ["0"], "TASK": ["0"], "r²SCAN": ["0"]}, "charge_transition_levels": [{"charges": "0/−1", "eV": {"HSE06": 4.18, "HISS": 4.68, "TASK": 4.09, "r²SCAN": 3.77}, "against Si": {"over the conduction edge": ["HSE06", "HISS", "TASK", "r²SCAN"]}, "in_HSE06": {"both_charges_can_be_the_lowest": false, "mass_weighted_distortion_angstrom_root_u": 19.6, "note": "The two charges differ in their bonds, so the distortion and any relaxation energy include that rebonding, which may have a barrier.", "from the edges of Si, eV": {"over_valence": 4.18, "under_conduction": -3.05}, "from the edges of amorphous Si₂N₂O, eV": {"over_valence": 5.89, "under_conduction": -0.88}, "at the fixed atoms of charge −1": {"vertical_level_eV": 0.19, "relaxation_energy_eV": 3.99}, "eV in a cell of twice the area": 4.2}}, {"charges": "0/−2", "eV": {"HSE06": 2.02, "HISS": 2.37, "TASK": 1.93, "r²SCAN": 1.7}, "against Si": {"over the conduction edge": ["HSE06", "HISS", "TASK", "r²SCAN"]}, "in_HSE06": {"both_charges_can_be_the_lowest": true, "mass_weighted_distortion_angstrom_root_u": 20.4, "note": "The two charges differ in their bonds, so the distortion and any relaxation energy include that rebonding, which may have a barrier.", "from the edges of Si, eV": {"over_valence": 2.02, "under_conduction": -0.89}, "from the edges of amorphous Si₂N₂O, eV": {"over_valence": 3.73, "under_conduction": 1.27}, "eV in a cell of twice the area": 2.04}}, {"charges": "−1/−2", "eV": {"HSE06": -0.14, "HISS": 0.06, "TASK": -0.24, "r²SCAN": -0.37}, "against Si": {"under the valence edge": ["HSE06", "TASK", "r²SCAN"], "in the gap": ["HISS"]}, "in_HSE06": {"both_charges_can_be_the_lowest": false, "mass_weighted_distortion_angstrom_root_u": 9.9, "note": "The two charges differ in their bonds, so the distortion and any relaxation energy include that rebonding, which may have a barrier.", "from the edges of Si, eV": {"over_valence": -0.14, "under_conduction": 1.27}, "from the edges of amorphous Si₂N₂O, eV": {"over_valence": 1.58, "under_conduction": 3.43}, "at the fixed atoms of charge −1": {"vertical_level_eV": 1.43, "relaxation_energy_eV": 1.57}, "eV in a cell of twice the area": -0.12}}], "U = E(q+1) + E(q−1) − 2E(q), in eV, by q": {"−1": {"HSE06": -4.32, "HISS": -4.62, "TASK": -4.34, "r²SCAN": -4.15}}, "charge_states": [{"charge": "0", "formation_energy_eV": {"HSE06": -3.77, "HISS": -4.15, "r²SCAN": -3.93}, "in_HSE06": {"net_spin_moment_mu_B": 0, "atoms": [{"atom": "O245", "bonds_angstrom": {"Si205": 1.624, "Si208": 1.628}, "bond_angles_degrees": [128.1], "iao_charge": -0.91}, {"atom": "Si2", "bonds_angstrom": {"O244": 1.619, "N144": 1.714, "Si11": 2.366, "Si10": 2.395}, "bond_angles_degrees": [101.3, 102.3, 104.8, 108.9, 112.4, 124.1], "iao_charge": 0.98, "iao_charge_in_the_clean_stack": 0.45}, {"atom": "Si8", "bonds_angstrom": {"H120": 1.458, "O244": 1.63, "Si16": 2.328, "Si17": 2.348}, "bond_angles_degrees": [99.3, 101.4, 106.2, 111.5, 113.7, 123.4], "iao_charge": 0.74, "iao_charge_in_the_clean_stack": 0.11}, {"atom": "Si205", "bonds_angstrom": {"O230": 1.589, "O245": 1.624, "N149": 1.683, "N163": 1.731}, "bond_angles_degrees": [93.3, 106.6, 110.5, 113.6, 115.5, 116.3], "iao_charge": 1.67, "iao_charge_in_the_clean_stack": 1.66}, {"atom": "O244", "bonds_angstrom": {"Si2": 1.619, "Si8": 1.63}, "bond_angles_degrees": [155.6], "iao_charge": -0.91, "iao_charge_in_the_clean_stack": -0.91}, {"atom": "Si208", "bonds_angstrom": {"O226": 1.615, "O240": 1.616, "O234": 1.628, "O245": 1.628}, "bond_angles_degrees": [103.6, 106.3, 108.7, 110.3, 113.4, 113.8], "iao_charge": 1.78, "iao_charge_in_the_clean_stack": 1.8}], "new_bonds_angstrom": {"Si2–O244": 1.62, "Si8–O244": 1.63, "Si205–O245": 1.62, "Si208–O245": 1.63}, "broken_bonds_angstrom": {"Si2–Si8": 3.18, "Si205–O244": 4.87, "Si208–O244": 4.33}, "largest_move_of_a_host_atom_angstrom": {"within 5 Å": 3.76, "beyond": 0.24}, "included_correction_for_periodic_images_eV": 0.0, "near_atoms_angstrom": {"O245": [0.0, 0.0, 0.0], "Si205": [0.31, -0.75, -1.41], "Si208": [-1.22, 1.01, 0.35], "H120": [0.47, 1.76, 1.51], "O234": [-2.48, 0.41, -0.49], "O230": [-0.95, -0.66, -2.38], "O226": [-0.9, 2.5, -0.2], "O240": [-1.66, 0.98, 1.91], "N163": [0.99, -2.33, -1.21], "N149": [1.63, -0.18, -2.28], "Si204": [-2.38, -0.74, -1.65], "N124": [-0.55, -2.81, 1.11], "Si8": [0.99, 1.41, 2.82], "Si217": [0.86, -3.26, 0.21], "O241": [-2.37, -2.23, -1.02], "Si202": [2.42, -1.58, -1.81], "N150": [0.83, 2.44, -2.34], "O244": [2.56, 1.2, 2.44], "Si17": [0.5, -0.6, 3.92], "N144": [4.77, 0.97, 1.1], "Si2": [4.16, 1.29, 2.67], "Si16": [0.69, 3.3, 4.15], "Si11": [4.52, -0.5, 4.17], "Si10": [4.49, 3.36, 3.84]}}, "change of HSE06's formation energy in a cell of twice the area, eV": -0.03, "higher_forms_without_the_electronic_search": {"r²SCAN": [{"eV_higher": 3.31, "net_spin_moment_mu_B": 0, "new_bonds_angstrom": {"Si7–O245": 1.69, "N124–O245": 1.45}, "broken_bonds_angstrom": {"Si7–N124": 2.56}}, {"eV_higher": 3.6, "net_spin_moment_mu_B": 0, "new_bonds_angstrom": {"Si3–O245": 1.66, "Si208–O245": 1.72}, "broken_bonds_angstrom": {"Si3–Si14": 3.45}}]}}, {"charge": "−1", "formation_energy_eV": {"HSE06": 0.4, "HISS": 0.53, "r²SCAN": -0.15}, "in_HSE06": {"net_spin_moment_mu_B": 1, "atoms": [{"atom": "O245", "bonds_angstrom": {"Si3": 1.662, "Si208": 1.705}, "bond_angles_degrees": [91.6], "iao_charge": -0.92}, {"atom": "Si14", "bonds_angstrom": {"Si23": 2.299, "Si26": 2.386, "Si6": 2.395}, "bond_angles_degrees": [107.2, 110.2, 120.2], "iao_charge": -0.07, "iao_charge_in_the_clean_stack": -0.15}, {"atom": "Si3", "bonds_angstrom": {"O240": 1.612, "O225": 1.656, "O245": 1.662, "Si12": 2.33}, "bond_angles_degrees": [91.3, 103.7, 107.9, 114.4, 115.4, 119.4], "iao_charge": 1.36, "iao_charge_in_the_clean_stack": 1.05}], "new_bonds_angstrom": {"Si3–O245": 1.66, "Si208–O245": 1.7}, "broken_bonds_angstrom": {"Si3–Si14": 3.23}, "largest_move_of_a_host_atom_angstrom": {"within 5 Å": 2.05, "beyond": 0.19}, "hirshfeld_spins": {"Si14": 0.48}, "hyperfine_couplings_MHz": [{"atom": "Si14", "isotope": "Si-29", "isotropic": -242.1, "principal_values": [-372.7, -177.5, -176.1]}, {"atom": "Si33", "isotope": "Si-29", "isotropic": -44.9, "principal_values": [-53.8, -41.3, -39.7]}, {"atom": "O245", "isotope": "O-17", "isotropic": -21.6, "principal_values": [-28.0, -18.5, -18.3]}, {"atom": "Si6", "isotope": "Si-29", "isotropic": 12.0, "principal_values": [6.7, 14.4, 14.8]}], "included_correction_for_periodic_images_eV": 0.1, "near_atoms_angstrom": {"Si205": [0.21, -0.73, -1.33], "Si208": [-1.42, 1.17, 0.39], "H120": [1.05, 1.38, 1.39], "O226": [-0.41, 2.3, -0.2], "O234": [-2.57, 0.49, -0.6], "O230": [-0.98, -0.68, -2.41], "O245": [-1.72, 0.66, 1.99], "N149": [1.55, -0.17, -2.22], "N163": [0.9, -2.34, -1.21], "Si204": [-2.4, -0.72, -1.65], "N124": [-0.55, -2.85, 1.15], "Si217": [0.83, -3.26, 0.21], "Si202": [2.31, -1.61, -1.87], "O241": [-2.4, -2.21, -0.99], "Si8": [1.46, 1.31, 2.8], "N150": [0.92, 2.52, -2.46], "O240": [-2.54, 2.51, 0.81], "Si3": [-3.0, 1.71, 2.14], "O225": [-4.46, 1.06, 1.72], "Si14": [-3.42, -0.83, 4.08], "Si26": [-1.35, -0.65, 5.26], "Si6": [-3.89, -2.78, 2.76], "Si12": [-3.04, 3.22, 3.91], "Si23": [-5.19, -0.55, 5.52]}}, "change of HSE06's formation energy in a cell of twice the area, eV": -0.01}, {"charge": "−2", "formation_energy_eV": {"HSE06": 0.26, "HISS": 0.59, "r²SCAN": -0.53}, "in_HSE06": {"net_spin_moment_mu_B": 0, "atoms": [{"atom": "O245", "bonds_angstrom": {"Si3": 1.649, "Si208": 1.67}, "bond_angles_degrees": [119.3], "iao_charge": -0.91}, {"atom": "Si3", "bonds_angstrom": {"O245": 1.649, "O225": 1.659, "Si14": 2.336, "Si12": 2.406}, "bond_angles_degrees": [102.4, 107.2, 108.5, 110.3, 110.5, 117.8], "iao_charge": 1.02, "iao_charge_in_the_clean_stack": 1.05}, {"atom": "O240", "bonds_angstrom": {"Si5": 1.612, "Si208": 1.758}, "bond_angles_degrees": [141.8], "iao_charge": -0.94, "iao_charge_in_the_clean_stack": -0.91}, {"atom": "Si5", "bonds_angstrom": {"O240": 1.612, "O233": 1.639, "N142": 1.803, "Si12": 2.397}, "bond_angles_degrees": [99.4, 105.0, 105.9, 108.2, 110.0, 126.5], "iao_charge": 1.32, "iao_charge_in_the_clean_stack": 0.96}, {"atom": "Si15", "bonds_angstrom": {"Si6": 2.304, "Si25": 2.345, "Si27": 2.354}, "bond_angles_degrees": [87.2, 106.3, 106.8], "iao_charge": -0.36, "iao_charge_in_the_clean_stack": -0.19}], "new_bonds_angstrom": {"Si3–O245": 1.65, "Si5–O240": 1.61, "Si208–O245": 1.67}, "broken_bonds_angstrom": {"Si3–O240": 2.68, "Si5–Si15": 3.62}, "largest_move_of_a_host_atom_angstrom": {"within 5 Å": 2.1, "beyond": 0.43}, "included_correction_for_periodic_images_eV": 0.31, "near_atoms_angstrom": {"Si205": [0.21, -0.71, -1.27], "Si208": [-1.39, 1.28, 0.46], "H120": [1.07, 1.35, 1.41], "O226": [-0.28, 2.26, -0.24], "O230": [-1.0, -0.7, -2.32], "N149": [1.54, -0.15, -2.18], "O245": [-1.67, 0.68, 1.99], "O234": [-2.55, 0.69, -0.58], "N163": [0.92, -2.32, -1.19], "Si204": [-2.4, -0.62, -1.52], "N124": [-0.52, -2.85, 1.16], "O241": [-2.49, -2.06, -0.78], "Si202": [2.32, -1.59, -1.84], "Si217": [0.85, -3.26, 0.22], "Si8": [1.47, 1.28, 2.83], "O240": [-2.29, 2.74, 0.86], "N150": [0.98, 2.54, -2.51], "Si3": [-3.11, 1.0, 2.73], "O225": [-4.34, 1.08, 1.62], "Si5": [-2.23, 4.06, 1.78], "N142": [-0.66, 4.92, 1.52], "Si14": [-3.43, -0.9, 4.05], "Si6": [-3.9, -3.02, 2.92], "Si12": [-3.02, 3.13, 3.85], "O233": [-3.39, 5.05, 1.18], "Si27": [-1.51, -4.51, 5.36], "Si15": [-3.43, -4.96, 4.08], "Si25": [-5.28, -4.47, 5.43]}}, "change of HSE06's formation energy in a cell of twice the area, eV": 0.01, "higher_forms_without_the_electronic_search": {"r²SCAN": [{"eV_higher": 1.03, "net_spin_moment_mu_B": 0, "new_bonds_angstrom": {"Si3–O245": 1.71, "Si208–O245": 1.7}}]}}], "charges_tried_and_not_held": {"HSE06": {"+1": "a hole lay in the stack's own filled states, wholly or in part"}, "r²SCAN": {"+1": "a hole lay in the stack's own filled states, wholly or in part"}}, "agreement_of_the_functionals": {"formation_energies_of_one_sign": "1 of 3"}, "run_times": ["r²SCAN relaxation in our DFT code, 18 runs (244 to 245 atoms): 43 to 729 s each on 16 vCPUs (AMD EPYC, Intel Xeon).", "search of the defect's forms with the learned potential PET-MAD, 2 runs (245 atoms): 361 to 742 s each on 16 vCPUs (AMD EPYC, Intel Xeon).", "r²SCAN single point with a search for lower states in our DFT code, 5 runs (244 to 245 atoms): 87 to 202 s each on 16 vCPUs (AMD EPYC, AMD EPYC 9755, Intel Xeon, Intel Xeon 6975P-C).", "r²SCAN rough single points on the proposed forms in our DFT code, 6 runs (245 atoms): 29 to 134 s each on 16 vCPUs (AMD EPYC, Intel Xeon, Intel Xeon Platinum 8488C).", "relaxations with a learned potential, and not DFT, 6 runs (245 atoms): 6 to 18 s each on one shared H100.", "HSE06 relaxation in our DFT code, 5 runs (244 to 245 atoms): 251 to 1,399 s each on 16 vCPUs (AMD EPYC, AMD EPYC 9755, Intel Xeon).", "HSE06 single point with a search for lower states in our DFT code (244 atoms): 364 s on 32 vCPUs (AMD EPYC).", "HSE06 single point with a search for lower states in our DFT code, 5 runs (245 atoms): 29 to 41 s each on one H100.", "HISS single point with a search for lower states in our DFT code, 3 runs (245 atoms): 48 to 61 s each on one H100.", "HISS single point with a search for lower states in our DFT code (244 atoms): 365 s on 32 vCPUs (AMD EPYC).", "TASK single point with a search for lower states in our DFT code, 3 runs (245 atoms): 13 to 14 s each on one H100.", "TASK single point with a search for lower states in our DFT code (244 atoms): 93 s on 16 vCPUs (AMD EPYC).", "r²SCAN relaxation in our DFT code (244 atoms): 12 s on one H100.", "HSE06 relaxation in our DFT code (488 atoms): 35 s on one H200.", "HSE06 relaxation in our DFT code, 3 runs (489 atoms): 33 to 73 s each on one H100."]}